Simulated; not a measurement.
{"formula": "Ca2Ru2O7", "space_group": "Ima2", "property": "band gap", "method": {"name": "HSE06, without phonons or spin–orbit coupling", "program": "dft", "known_error": "In our one test on a magnet of a 4d or 5d metal HSE06's gap was about 2 eV wider than the measured one, and in 44 magnetic insulators of 3d metals it missed by 0.7 eV on average."}, "notes": ["Whether the gap is direct is judged in the zone of the magnetic cell, which is twice as large as the crystal's primitive cell and folds its bands.", "The remaining notes are on the crystal's structure and ground state.", "r²SCAN can choose the wrong magnetic order, or give one to a crystal that really has none."], "caution": "Some of these results are doubtful; see the notes after them.", "values": {"band_gap_eV": 1.71, "gap_type": "indirect", "least_direct_gap_eV": 1.74}, "structure": {"cell": {"a": 10.086, "b": 7.385, "c": 7.158}, "sites": [["Ca", "4a", 0, 0, 0], ["Ca", "4b", 0.25, 0.2317, 0.2524], ["Ru", "4a", 0, 0, 0.5037], ["Ru", "4b", 0.25, 0.7498, 0.7536], ["O", "4b", 0.25, 0.6631, 0.5013], ["O", "8c", 0.0949, 0.229, 0.5], ["O", "8c", 0.1173, 0.57, 0.2031], ["O", "8c", 0.1186, 0.5609, 0.7931]], "relaxed_in": "r²SCAN", "starting_structure": "a guess, made by putting other elements into another crystal's structure, and relaxing or resizing it with learned potentials"}, "ground_state": {"method": "r²SCAN", "program": "dft", "energy_above_hull_meV_per_atom": 0, "band_gap_eV": 0.5, "magnetic_order": "antiferromagnetic"}, "notes_on_the_results": {"notes": ["HSE06 can hold up moments and open a false gap in a compound of a 4d or 5d metal that is really a metal, as many ruthenates and molybdates are.", "The remaining notes are on the crystal's structure and ground state.", "The crystal's relaxation began in space group Imma with 22 atoms in the primitive cell, and didn't keep that symmetry.", "The ground state leaves out spin–orbit coupling, which is strong on Ru, and can change or remove the moments, and with them the order and any gap."]}, "run_times": {"this_property": ["HSE06 single point with band energies (44 atoms, 18 k-points, bands at 6 k-points, spin-polarised): 10 min on 32 vCPUs (AMD EPYC)."]}}